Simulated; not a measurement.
{"material": "amorphous Zr₀.₉Hf₀.₁O₂ on SiGe", "family": "amorphous insulators on silicon, germanium and other cubic channels", "design": {"channel": "SiGe", "host": "Zr", "guest": "Hf", "share": 0.1, "nitrogen": 0}, "what": "one cell of amorphous Zr₀.₉Hf₀.₁O₂", "formula": "Hf3Zr30O66", "method": "Quenched from the melt with the learned potential PET-MAD, which also gave the vibrations, and relaxed with its cell in r²SCAN (our DFT code). The gap with vibrations is from one snapshot, so its difference from the gap at rest is noisy. A gap is at Γ. It passes over one filled level for every 20 anions, and up to as many empty ones that are spread over fewer than ten atoms. The optical permittivity is from r²SCAN in VASP.", "check_against_measurements": {"summary": "This method failed its check, against internal photoemission from one group on 12 channels and photoemission from seven groups on silicon. Between channels, a change in the insulator's conduction edge over the channel's valence edge was 0.68 eV off (root mean square), where 0.5 was allowed and predicting no change gives 0.70. A change of insulator was 0.69 eV off for electrons, against 0.64, and 0.87 for holes, against 0.92. Without silica, both were about twice as far off as predicting no change. Against internal photoemission, the conduction edges of insulators other than silica lay 0.5 eV too low on silicon, on average, and 0.5 eV too high on germanium. Barriers for holes were 0.7 eV too high on average, and Al₂O₃'s and HfO₂'s on silicon 0.9 to 2.3 eV too high. Nine of the alloy channels weren't compared, SiGe among them. The channel's gap, which the barrier for electrons subtracts, is unchecked, as are the density, the permittivity and the bonds.", "properties": {}}, "caveats": ["By our own rule, a cell is partly crystallised if its cations' strongest Bragg peak is over half a perfect crystal's. Glassy ones have 0.15 to 0.4 of it, and some lie between.", "The hybrid's gaps of these glasses can miss those of real films by about 2 eV either way. Silica's is 9.9 eV against a measured 8.9 (Afanas'ev and Stesmans, 2000)."], "quench_ps": 13.8, "partly_crystallised": false, "density_g_cm3": 5.444, "optical_permittivity_zz": 4.373, "gap_ev": {"r2scan": 4.284, "hse06": 5.358, "dielectric_dependent_pbe0": 5.923, "dielectric_dependent_pbe0_with_vibrations": 5.541}, "cations": {"Hf": {"anions_around": 6.333, "median_bond_angstrom": 2.087}, "Zr": {"anions_around": 6.5, "median_bond_angstrom": 2.135}}, "largest_force_left_ev_angstrom": 0.049, "structure_from_learned_potential": {"lattice_angstrom": [[10.983, 0.0, 0.0], [0.0, 10.983, 0.0], [0.0, 0.0, 10.983]], "sites_fractional": [["O", 0.6569, 0.1673, 0.5824], ["O", 0.3115, 0.6767, 0.0226], ["O", 0.9044, 0.0999, 0.1542], ["Hf", 0.7413, 0.5006, 0.1119], ["Zr", 0.8548, 0.7502, 0.0492], ["O", 0.8224, 0.6606, 0.8845], ["Zr", 0.9573, 0.5152, 0.5224], ["Zr", 0.0073, 0.6719, 0.8117], ["O", 0.1929, 0.1865, 0.7946], ["O", 0.9094, 0.5775, 0.0978], ["Zr", 0.2971, 0.6493, 0.2054], ["O", 0.5688, 0.9451, 0.4832], ["O", 0.8232, 0.8348, 0.703], ["Zr", 0.0278, 0.9799, 0.048], ["O", 0.0595, 0.3569, 0.1067], ["O", 0.6197, 0.4989, 0.2863], ["O", 0.751, 0.1635, 0.3604], ["Zr", 0.4762, 0.9863, 0.6517], ["O", 0.9905, 0.8258, 0.9464], ["O", 0.3764, 0.627, 0.38], ["Zr", 0.084, 0.8151, 0.3024], ["Zr", 0.024, 0.5173, 0.2373], ["O", 0.4126, 0.5642, 0.7893], ["O", 0.2967, 0.6519, 0.616], ["O", 0.4303, 0.1341, 0.5314], ["O", 0.7367, 0.1728, 0.9573], ["O", 0.3446, 0.8812, 0.532], ["O", 0.7755, 0.3289, 0.1745], ["Zr", 0.4389, 0.4597, 0.3558], ["O", 0.2675, 0.8211, 0.2862], ["Zr", 0.7511, 0.4856, 0.8046], ["O", 0.1134, 0.6784, 0.1756], ["Zr", 0.238, 0.3432, 0.1298], ["O", 0.0888, 0.8579, 0.4772], ["Hf", 0.7276, 0.3555, 0.3485], ["Zr", 0.8432, 0.1762, 0.5381], ["Zr", 0.4929, 0.2982, 0.6011], ["O", 0.1179, 0.9927, 0.2204], ["O", 0.2361, 0.2201, 0.2734], ["Zr", 0.9097, 0.8225, 0.548], ["O", 0.641, 0.3445, 0.7466], ["O", 0.8829, 0.0086, 0.4741], ["Zr", 0.0426, 0.1102, 0.7393], ["Zr", 0.3426, 0.2348, 0.8644], ["Zr", 0.571, 0.8585, 0.0963], ["Zr", 0.8251, 0.9959, 0.2886], ["O", 0.644, 0.6192, 0.7331], ["O", 0.3241, 0.3981, 0.9526], ["O", 0.1139, 0.5317, 0.838], ["O", 0.3507, 0.3501, 0.7098], ["O", 0.0377, 0.6957, 0.6339], ["O", 0.7139, 0.6935, 0.1661], ["O", 0.8373, 0.5147, 0.3141], ["O", 0.2117, 0.4799, 0.2606], ["O", 0.8241, 0.3609, 0.5058], ["O", 0.4782, 0.7534, 0.2103], ["Zr", 0.3239, 0.8419, 0.9196], ["Zr", 0.5587, 0.0994, 0.3924], ["O", 0.5528, 0.2921, 0.3832], ["O", 0.0488, 0.1923, 0.5613], ["Zr", 0.2018, 0.824, 0.637], ["O", 0.3085, 0.1825, 0.0479], ["O", 0.4258, 0.957, 0.0521], ["O", 0.2055, 0.9524, 0.0126], ["O", 0.8263, 0.4069, 0.9583], ["O", 0.4061, 0.4832, 0.1589], ["O", 0.575, 0.7101, 0.458], ["O", 0.0318, 0.6345, 0.3869], ["O", 0.859, 0.1564, 0.7211], ["O", 0.9017, 0.5089, 0.7077], ["O", 0.529, 0.4732, 0.5356], ["O", 0.3302, 0.9389, 0.7608], ["O", 0.8306, 0.8189, 0.369], ["O", 0.9323, 0.8674, 0.1767], ["O", 0.5236, 0.8049, 0.6869], ["O", 0.6546, 0.9696, 0.2377], ["O", 0.9949, 0.1223, 0.9312], ["Zr", 0.6804, 0.1596, 0.7904], ["Zr", 0.675, 0.7974, 0.8034], ["O", 0.4827, 0.1614, 0.7681], ["O", 0.0226, 0.3822, 0.3756], ["O", 0.0619, 0.9438, 0.694], ["O", 0.1872, 0.7601, 0.8158], ["Zr", 0.4406, 0.5545, 0.9668], ["O", 0.3349, 0.355, 0.4672], ["Zr", 0.8837, 0.2445, 0.0346], ["Zr", 0.4918, 0.6365, 0.6242], ["Zr", 0.4407, 0.8284, 0.3846], ["Hf", 0.1611, 0.2982, 0.4502], ["O", 0.7236, 0.8647, 0.9826], ["O", 0.6288, 0.9831, 0.7715], ["O", 0.1272, 0.439, 0.5784], ["O", 0.8224, 0.6491, 0.5192], ["Zr", 0.7235, 0.6658, 0.3627], ["O", 0.4227, 0.0125, 0.2991], ["O", 0.5103, 0.7603, 0.9379], ["Zr", 0.2404, 0.5045, 0.715], ["Zr", 0.2902, 0.0432, 0.173], ["O", 0.6187, 0.5168, 0.9791]]}, "structure_after_r2scan": {"lattice_angstrom": [[11.044, -0.093, -0.08], [-0.093, 10.948, -0.129], [-0.08, -0.129, 10.922]], "sites_fractional": [["O", 0.6599, 0.1685, 0.58], ["O", 0.3083, 0.6787, 0.0243], ["O", 0.9098, 0.1009, 0.1563], ["Hf", 0.7357, 0.4976, 0.1101], ["Zr", 0.8528, 0.7492, 0.0516], ["O", 0.8199, 0.661, 0.8851], ["Zr", 0.9561, 0.5215, 0.522], ["Zr", 0.0058, 0.6704, 0.8125], ["O", 0.1946, 0.182, 0.7926], ["O", 0.9031, 0.5771, 0.1013], ["Zr", 0.2941, 0.6465, 0.2066], ["O", 0.5691, 0.9433, 0.4855], ["O", 0.8227, 0.8372, 0.7056], ["Zr", 0.0308, 0.9806, 0.0506], ["O", 0.0543, 0.3569, 0.1013], ["O", 0.62, 0.4941, 0.2807], ["O", 0.7548, 0.1657, 0.3604], ["Zr", 0.4745, 0.9842, 0.6525], ["O", 0.9903, 0.8236, 0.9507], ["O", 0.3807, 0.6207, 0.381], ["Zr", 0.0854, 0.8135, 0.3033], ["Zr", 0.0209, 0.5147, 0.2361], ["O", 0.4137, 0.5656, 0.7883], ["O", 0.2927, 0.6483, 0.6194], ["O", 0.4337, 0.1309, 0.5311], ["O", 0.7381, 0.1679, 0.9588], ["O", 0.3466, 0.8741, 0.5342], ["O", 0.7792, 0.329, 0.1746], ["Zr", 0.4393, 0.453, 0.3521], ["O", 0.2666, 0.8111, 0.2975], ["Zr", 0.7487, 0.4882, 0.8032], ["O", 0.1113, 0.6752, 0.1745], ["Zr", 0.2357, 0.3464, 0.1213], ["O", 0.0906, 0.8593, 0.479], ["Hf", 0.728, 0.3549, 0.3482], ["Zr", 0.8453, 0.1827, 0.5401], ["Zr", 0.4949, 0.2977, 0.6], ["O", 0.1282, 0.9887, 0.2206], ["O", 0.236, 0.222, 0.2603], ["Zr", 0.9128, 0.8298, 0.5522], ["O", 0.638, 0.3449, 0.7445], ["O", 0.885, 0.0133, 0.4763], ["Zr", 0.0403, 0.1093, 0.7416], ["Zr", 0.3453, 0.236, 0.8599], ["Zr", 0.571, 0.8573, 0.0981], ["Zr", 0.8292, 0.997, 0.2905], ["O", 0.6426, 0.6192, 0.7285], ["O", 0.315, 0.4045, 0.9421], ["O", 0.1102, 0.5308, 0.8397], ["O", 0.3512, 0.3475, 0.7048], ["O", 0.0357, 0.6959, 0.6334], ["O", 0.7112, 0.693, 0.1664], ["O", 0.8372, 0.5157, 0.3208], ["O", 0.2084, 0.4785, 0.2573], ["O", 0.8242, 0.3659, 0.5079], ["O", 0.4752, 0.7528, 0.2093], ["Zr", 0.3226, 0.8437, 0.9217], ["Zr", 0.5645, 0.0968, 0.3947], ["O", 0.5533, 0.2884, 0.3793], ["O", 0.0472, 0.1958, 0.5635], ["Zr", 0.2017, 0.8199, 0.6375], ["O", 0.3205, 0.1903, 0.0433], ["O", 0.4294, 0.958, 0.0526], ["O", 0.2074, 0.9608, 0.0085], ["O", 0.8195, 0.4041, 0.9562], ["O", 0.4017, 0.4813, 0.1545], ["O", 0.5777, 0.7105, 0.4581], ["O", 0.0341, 0.6344, 0.387], ["O", 0.8596, 0.1622, 0.7238], ["O", 0.9, 0.5128, 0.7088], ["O", 0.5287, 0.4715, 0.5328], ["O", 0.3295, 0.9366, 0.7619], ["O", 0.8333, 0.8207, 0.3708], ["O", 0.9343, 0.8697, 0.1792], ["O", 0.521, 0.8035, 0.6905], ["O", 0.6571, 0.9686, 0.2419], ["O", 0.997, 0.1208, 0.9329], ["Zr", 0.6818, 0.1613, 0.7903], ["Zr", 0.6757, 0.7991, 0.8027], ["O", 0.4846, 0.1598, 0.7678], ["O", 0.021, 0.3808, 0.3739], ["O", 0.0578, 0.9416, 0.6925], ["O", 0.1842, 0.7597, 0.8173], ["Zr", 0.4395, 0.5604, 0.9669], ["O", 0.3336, 0.3505, 0.4613], ["Zr", 0.8864, 0.2447, 0.0358], ["Zr", 0.488, 0.6366, 0.6198], ["Zr", 0.4419, 0.8266, 0.3848], ["Hf", 0.1567, 0.3031, 0.455], ["O", 0.7229, 0.8632, 0.9858], ["O", 0.631, 0.9843, 0.7688], ["O", 0.1275, 0.4414, 0.58], ["O", 0.8247, 0.6542, 0.521], ["Zr", 0.7245, 0.667, 0.3639], ["O", 0.4236, 0.0111, 0.2994], ["O", 0.5082, 0.7572, 0.9398], ["Zr", 0.2417, 0.5021, 0.7239], ["Zr", 0.2957, 0.053, 0.1704], ["O", 0.6144, 0.515, 0.9765]]}, "run_times": ["r²SCAN and HSE06 on the channel's crystal in our DFT code (8 atoms): 40 s on 16 vCPUs (AMD EPYC).", "melt, quench and vibrations of the glass with PET-MAD, 6 runs (99 atoms): 2,124 to 2,845 s each on 4 vCPUs (AMD EPYC).", "r²SCAN relaxation of the glass in our DFT code, 6 runs (99 atoms): 138 to 307 s each on 16 vCPUs (AMD EPYC).", "levels of the glass in our DFT code, once with HSE06 and twice with dielectric-dependent PBE0, 6 runs (99 atoms): 221 to 571 s each on 16 vCPUs (AMD EPYC, Intel Xeon).", "melt and quench of the insulator on the channel with PET-MAD, 10 runs (221 atoms): 584 to 1,356 s each on 16 vCPUs (AMD EPYC, Intel Xeon).", "r²SCAN relaxation of the stack in our DFT code, 10 runs (221 atoms): 217 to 751 s each on 16 vCPUs (AMD EPYC, Intel Xeon)."]}